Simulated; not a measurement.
{"formula": "Mn3VS8", "space_group": "P6_3mc", "property": "relaxed structure and formation energy", "method": {"name": "r²SCAN", "program": "dft", "known_error": "On magnetic metals in our tests, it missed measured formation enthalpies by 0.08 eV per atom and volumes by 2% on average. Its competing phases and elements may have used any of our builds. Put on one zero, their energies agreed within 0.13 meV per atom in nine of ten, but about one magnetic run in fifty ended in another state."}, "notes": ["A learned potential took the relaxation's first steps, and DFT finished it. No distortion of lower symmetry was looked for, except any that an order of spins or orbitals brings, so the crystal may be unstable against one.", "The hull is built from a list of measured and predicted phases of these elements, in the same method. Most of those were relaxed by a learned potential and then loosely by DFT, which in a few left the potential's cell as it was.", "In our tests the cohesive energies of 22 transition metals missed by 0.4 eV per atom on average, and a compound carries its elements' errors in proportion.", "The states at the Fermi level are averaged over about 0.1 eV.", "A label such as S1 counts that element's sites, in the structure's order.", "Our list of phases has no other structure of this formula, so none was compared.", "Without a U, r²SCAN can turn an insulating sulfide or selenide with moments into a metal, as r²SCAN did GaV₄S₈ in our tests, though most such metals had no gap in HSE06 either.", "r²SCAN can give a metal moments that are too large, or that the real one lacks, and can choose the wrong order."], "caution": "Some of these results are doubtful; see the notes after them.", "structure": {"cell": {"a": 6.82, "c": 10.769}, "sites": [["Mn", "6c", 0.1695, 0.8305, 0], ["V", "2b", "1/3", "2/3", 0.2713], ["S", "2a", 0, 0, 0.1163], ["S", "2b", "1/3", "2/3", 0.8802], ["S", "6c", 0.1635, 0.8365, 0.3779], ["S", "6c", 0.4907, 0.5093, 0.1256]], "relaxed_in": "r²SCAN", "before_relaxation": {"source": "a calculated one from the Alexandria database", "space_group": "P6_3mc", "cell": {"a": 6.772, "c": 10.74}, "sites": [["Mn", "6c", 0.1698, 0.8302, 0], ["V", "2b", "1/3", "2/3", 0.2704], ["S", "2a", 0, 0, 0.1169], ["S", "2b", "1/3", "2/3", 0.8799], ["S", "6c", 0.1646, 0.8354, 0.3782], ["S", "6c", 0.4913, 0.5087, 0.1249]]}}, "values": {"formation_energy_eV_per_atom": -0.778, "energy_above_hull_meV_per_atom": 70, "cohesive_energy_eV_per_atom": 3.94, "band_gap_eV": 0.0, "states_at_fermi_level_per_eV_per_atom": 0.33, "unenhanced_sommerfeld_coefficient_mJ_per_K2_per_mol_of_atoms": 0.79, "density_g_per_cm3": 3.62, "volume_Å3_per_atom": 18.07, "magnetic_order": "ferromagnetic", "kind_of_order_is_decided_in_this_method": true, "net_moment_μB_per_formula_unit": 10.0, "dimensions_of_bonding": 3, "is_polar": true, "nearest_neighbours_Å": {"V–S": 2.31, "Mn–S": 2.33}, "neighbours": {"Mn": "6 S (3 at 2.33, 1 at 2.36 and 2 at 2.37 Å) [MnS₆ octahedron, angles 86 to 93°]", "V": "6 S (3 at 2.31 and 3 at 2.43 Å) [VS₆ octahedron, angles 83 to 97°]", "S1": "3 Mn at 2.36 Å", "S2": "3 Mn at 2.33 Å", "S3": "1 V at 2.31 Å and 2 Mn at 2.37 Å", "S4": "2 Mn at 2.33 Å and 1 V at 2.43 Å"}, "shortest_distances_of_other_pairs_Å": {"Mn–Mn": 3.35, "Mn–V": 3.5}, "lowest_mixture_of_other_formulas": [{"formula": "MnS2", "space_group": "P-3m1", "share_of_atoms": 0.75, "formation_energy_eV_per_atom": -0.782, "structure_is_by_analogy": true}, {"formula": "V5S8", "space_group": "C2/m", "share_of_atoms": 0.181, "formation_energy_eV_per_atom": -1.2, "structure_is_from": "the Materials Project"}, {"formula": "VS4", "space_group": "C2/c", "share_of_atoms": 0.069, "formation_energy_eV_per_atom": -0.657, "structure_is_from": "the Materials Project"}], "energy_above_that_mixture_meV_per_atom": 70}, "notes_on_the_results": {"notes": ["Through its 6 S, Mn shares edges with 4 Mn and 1 V, and corners with 2 V. Through its 6 S, V shares edges with 3 Mn, and corners with 6 Mn.", "The formation energy is relative to antiferromagnetic δ-Mn (lower in r²SCAN than its usual form), bcc V and orthorhombic S₈.", "The V ions lie on a symmetry axis and, by a rough count from the net moment, may have their d level partly filled, and no run started from a Jahn–Teller distortion that alternates from ion to ion. So r²SCAN could have missed a gap that needs such a distortion, or an order of the orbitals or charges."]}, "run_times": {"relaxation_and_ground_state": ["The learned potential PET-OMat, first guess at the structure, which DFT may not use (24 atoms): 9 s on 4 vCPUs (Intel Xeon).", "r²SCAN single point (24 atoms, 48 k-points, spin-polarised): 32 s on 4 vCPUs (AMD EPYC).", "r²SCAN single point, 9 runs (spin-polarised): from 17 s (24 atoms, 144 k-points, light settings) to 94 s (48 atoms, 160 k-points) on 16 vCPUs (AMD EPYC), summing to 7.4 min.", "r²SCAN relaxation, 2 runs (spin-polarised): 36 s (24 atoms, 144 k-points, 7 steps) and 71 s (48 atoms, 54 k-points, 6 steps) on 16 vCPUs (AMD EPYC).", "r²SCAN single point, 3 runs (24 atoms, 144 k-points, spin-polarised, light settings): 37 to 46 s each on 16 vCPUs (AMD EPYC), summing to 2.1 min.", "r²SCAN single point with band energies, 2 runs (24 atoms, 320 k-points, spin-polarised): 27 s (bands at 3 k-points) and 63 s (bands at 64 k-points) on 16 vCPUs (AMD EPYC).", "Together these used 3.5 vCPU-hours."]}}